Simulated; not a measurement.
{"formula": "AgCu3O2", "space_group": "R-3m", "property": "point defect", "of": {"defect": "Mg on Cu's site"}, "method": {"name": "HSE06 supercell at one k-point, with the atoms held where r²SCAN left them after a search in PBEsol, and corrected for its size", "program": "VASP 6.6.1, with our DFT code for the band gap and the permittivities, and pydefect 0.10.1 for the correction"}, "notes": ["Charges from +1 to −1 were calculated, in a supercell of 54 atoms whose images lie 9.8 Å apart. There, at one mean-value k-point, away from Γ, VASP relaxed nine defect structures with PBEsol, and then, with r²SCAN, the best at each charge that the defect held. A relaxation stops, often at its first step in the second functional, once it is predicted to gain under 4 meV more in the first or 8 meV in the second, and that gain is counted. One that runs out of steps may have up to 50 meV left. The size correction (after Kumagai and Oba) uses a static permittivity of 7.6 to 10.5 by axis.", "Only the nearest neighbours are listed, so longer bonds may be left out.", "The remaining notes are on the crystal's structure and ground state.", "r²SCAN binds monovalent Cu in oxides too weakly against divalent Cu and the metal, by about 0.1 eV for each Cu atom in our test against measurement. So it makes Cu₂O unstable against CuO and Cu, though the real one is stable.", "r²SCAN puts Cu's and Ag's filled d levels too high, so such a compound's gap is typically 0.8 to 1.5 eV too narrow, and can close."], "caution": "Some of these results are doubtful; see the notes after them.", "structure": {"cell": {"a": 5.671, "c": 9.123}, "sites": [["Ag", "3a", 0, 0, 0], ["Cu", "9e", 0.5, 0, 0], ["O", "6c", 0, 0, 0.2457]], "relaxed_in": "r²SCAN", "starting_structure": "a calculated one from the Open Quantum Materials Database"}, "values": {"host_band_gap_eV": 1.95, "stable_charges": [1, 0], "further_charges_may_be_stable": true, "transition_levels": [{"charges": "+1/0", "above_valence_band_eV": null, "below_conduction_band_eV": null}]}, "ground_state": {"method": "r²SCAN", "program": "our DFT code", "energy_above_hull_meV_per_atom": 77, "magnetic_order": "none"}, "notes_on_the_results": {"notes": ["VASP then ran HSE06 on three of the defect's structures and on the perfect cell, with the atoms held. Those are the states that were stable in r²SCAN or might become so, and the hybrid hasn't tested any other charge. The valence-band top is the perfect cell's highest level, moved by r²SCAN's step from its k-point to the true top, and the gap of 1.9 eV is HSE06's by our DFT code.", "A carrier is widely spread in the hybrid. In so small a cell its exchange with itself and the size correction then make its level too deep, so that isn't settled.", "As the Fermi level rises through the gap, the defect's charge goes from +1 to 0. (+1/0) isn't settled, and came out 1.59 eV above the valence-band top and 0.36 eV below the conduction-band bottom. No negative state was found to be stable in the gap (though the crossing (0/−1) lies only 0.13 eV inside the conduction band).", "Counting from the valence-band top, the study from r²SCAN's energies, in the same gap, has (+1/0) at 1.81 eV.", "At a charge of +1, it has 2 O at 1.87 to 1.91 Å, where Cu had 2 O at 1.82 Å, and lies 0.7 Å off the site. At a charge of 0, with one unpaired electron, it has 2 O at 1.90 to 1.93 Å, where Cu had 2 O at 1.82 Å, and lies 0.7 Å off the site.", "At a charge of 0 a carrier has a wide orbital, which in so small a cell gains up to 0.17 eV too much by exchange with itself, so it may be bound that much less.", "At a charge of −1 the extra electrons spread widely from each of the search's usual starting structures that settled in PBEsol, whose conduction band lies too low. So two distorted starting structures were relaxed again at a k-point where that band lies 0.26 eV higher. None gave a settled structure with those electrons localised in the gap. A DX centre isn't ruled out.", "The remaining notes are on the crystal's structure and ground state.", "The crystal's relaxation moved far from the starting structure."], "on_the_method": {"known_error": "Twenty donors' levels were 0.13 eV from measured ones on average, but the eight deeper than 0.1 eV were 0.3 off and the worst 1.2."}}, "run_times": {"this_property": ["Our DFT code, r²SCAN single point (6 atoms, 5×5×5 k-mesh): 5 s on 4 vCPUs (Intel Xeon).", "Our DFT code, HSE06 single point with band energies (6 atoms, 175 k-points, bands at 4 k-points): 43 s on 16 vCPUs (AMD EPYC).", "Our DFT code, r²SCAN single point with band energies (6 atoms, 200 k-points, bands at 4 k-points): 5 s on 4 vCPUs (Intel Xeon).", "Our DFT code, r²SCAN DFPT Γ-point phonons, permittivity and Born charges with their ground state (6 atoms, 7×7×7 k-mesh, further k-points of its own for the field's response): 22 s on 16 vCPUs (AMD EPYC).", "pydefect, finite-size charge corrections, 11 runs: 2 to 3 s each on 4 vCPUs, summing to 23 s.", "Its runs, timed or not, include those on the perfect crystal, and the semilocal search for the defect's structures."]}}